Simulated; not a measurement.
{"formula": "TaS2", "space_group": "R-3m", "property": "relaxed structure and formation energy", "method": {"name": "r²SCAN+rVV10", "program": "dft", "known_error": "On layered crystals in our tests, it missed measured formation enthalpies by 0.08 eV per atom and volumes by 1.9% on average. Its competing phases and elements may have used any of our builds. Put on one zero, their energies agreed within 0.13 meV per atom in nine of ten, but about one magnetic run in fifty ended in another state."}, "notes": ["A learned potential took the relaxation's first steps, and DFT finished it. No distortion of lower symmetry was looked for, except any that an order of spins or orbitals brings, so the crystal may be unstable against one.", "The values with spin–orbit coupling rest on a further run, with no atom moved. All the others leave it out.", "The hull is built from a list of measured and predicted phases of these elements, in the same method. Most of those were relaxed by a learned potential and then loosely by DFT, which in a few left the potential's cell as it was.", "In our tests the cohesive energies of 22 transition metals missed by 0.4 eV per atom on average, and a compound carries its elements' errors in proportion.", "The states at the Fermi level are averaged over about 0.1 eV.", "The formation energy is relative to bcc Ta and orthorhombic S₈."], "structure": {"cell": {"a": 3.364, "c": 18.243}, "sites": [["Ta", "3a", 0, 0, 0], ["S", "6c", 0, 0, 0.25]], "relaxed_in": "r²SCAN+rVV10", "before_relaxation": {"source": "a calculated one from the Materials Project", "space_group": "R-3m", "cell": {"a": 3.383, "c": 19.054}, "sites": [["Ta", "3a", 0, 0, 0], ["S", "6c", 0, 0, 0.2539]]}}, "values": {"formation_energy_eV_per_atom": -1.181, "energy_above_hull_meV_per_atom": 28, "cohesive_energy_eV_per_atom": 6.01, "band_gap_eV": 0.0, "states_at_fermi_level_per_eV_per_atom": 0.46, "unenhanced_sommerfeld_coefficient_mJ_per_K2_per_mol_of_atoms": 1.09, "density_g_per_cm3": 6.83, "volume_Å3_per_atom": 19.86, "magnetic_order": "none", "formation_energy_with_spin_orbit_eV_per_atom": -1.175, "band_gap_with_spin_orbit_eV": 0.0, "states_at_fermi_level_with_spin_orbit_per_eV_per_atom": 0.49, "dimensions_of_bonding": 2, "is_polar": false, "nearest_neighbours_Å": {"Ta–S": 2.47}, "neighbours": {"Ta": "6 S at 2.47 Å [TaS₆ octahedron, angles 86 to 94°]", "S": "3 Ta at 2.47 Å"}, "shortest_distances_of_other_pairs_Å": {"Ta–Ta": 3.36}, "lowest_mixture_of_other_formulas": [{"formula": "Ta27S50", "space_group": "P1", "share_of_atoms": 0.828, "formation_energy_eV_per_atom": -1.245, "structure_is_from": "the Materials Project"}, {"formula": "TaS3", "space_group": "P2_1/m", "share_of_atoms": 0.172, "formation_energy_eV_per_atom": -0.964, "structure_is_from": "the Materials Project"}], "energy_above_that_mixture_meV_per_atom": 16}, "measured": ["Measured on TaS2 (1T, P-3m1): Sommerfeld coefficient 0.467 mJ/(K²·mol of atoms) (quenched; linear fit, low-temperature points deviate upward, low-temperature heat capacity).", "Measured on TaS2 (phase not stated): cohesive energy 5.87 eV per atom.", "Measured on TaS2 (hexagonal): density 6.86 g/cm³ (298 K).", "Measured on TaS2 (trigonal): density 7.1 g/cm³ (powder, pyknometric).", "Measured on TaS2 (phase not stated): density 6.9 g/cm³.", "Measured on TaS2 (phase not stated): formation enthalpy -354 kJ/mol (298.15 K).", "Measured on TaS2 (P63/mmc): formation enthalpy -1.223 eV/atom (powder, Kubaschewski's thermochemical tables).", "Measured on TaS2 (Fmm2): volume 35.06 Å³/atom (diffraction)."], "notes_on_the_results": {"notes": ["Through its 6 S, Ta shares edges with 6 Ta.", "The strongest bonds, judged by their lengths, form layers, and the shortest contact between those is S–S at 3.61 Å.", "The crystal lies 28 meV per atom above another structure of this formula, a measured one (COD 9007815) in space group P6_3/mmc. That structure has a formation energy of −1.209 eV per atom and 19.5 Å³ per atom, and is listed with 6 atoms in its primitive cell. On its own mesh of k-points, that structure's gap is zero in r²SCAN+rVV10 (a full calculation may find another magnetic order, and a gap that differs by about 1 eV).", "No lower state came from starting with parallel or opposed spins. The first, coarse run had moments, which died in the relaxation."]}, "run_times": {"relaxation_and_ground_state": ["The learned potential PET-MAD, first guess at the structure, which DFT may not use (3 atoms): 11 s on 4 vCPUs (AMD EPYC).", "r²SCAN+rVV10 single point, 6 runs: from 4 s (3 atoms, 864 k-points, light settings) to 8 s (6 atoms, 432 k-points, spin-polarised, light settings) on 4 vCPUs (AMD EPYC), summing to 37 s.", "r²SCAN+rVV10 single point, 2 runs (6 atoms, 432 k-points, spin-polarised, light settings): 5 s each on 16 vCPUs (AMD EPYC).", "r²SCAN+rVV10 relaxation, 3 runs (3 atoms): from 6 s (722 k-points, spin-polarised, 7 steps) to 9 s (4,000 k-points, 6 steps) on 16 vCPUs (AMD EPYC), summing to 23 s.", "r²SCAN+rVV10 single point with band energies (3 atoms, 864 k-points, bands at 396 k-points): 7 s on 4 vCPUs (AMD EPYC).", "r²SCAN+rVV10 single point with density of states (3 atoms, 2,916 k-points): 10 s on 4 vCPUs (AMD EPYC).", "r²SCAN+rVV10+SOC single point with density of states (3 atoms, 2,916 k-points): 7 s on 16 vCPUs (AMD EPYC).", "Together these used 15 vCPU-minutes."]}}